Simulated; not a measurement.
{"formula": "Mg2Pd4Ga3", "space_group": "C2/m", "property": "orbital make-up of the electronic states", "method": {"name": "r²SCAN, with Löwdin's projections of the states", "program": "our DFT code", "known_error": "In our tests on 61 crystals, our DFT code and VASP agreed within 0.05 eV on a centre and 1 point on a share nine times in ten, but another choice of orbitals often changes a share by 10 to 60% of itself, and typically moves a centre by 0.1 eV, or by 0.3 for an early metal's d and 0.7 for a metal's p."}, "notes": ["Our DFT code projects the states on free atoms' orbitals, made orthogonal by Löwdin's method, and our own script averages over energy, so counts and shares are approximate.", "A shell's centre is the mean energy of the middle 80% of its filled states, over all its element's atoms, and its marks are the means around their 10% and 90% points. Its count includes its share of the bonds, so a formally empty shell has one too.", "Energies are from the Fermi level, and states are counted down to −12 eV, or −17 for Ga 4s and Ga 4p. A shell may have gaps between its marks, so its centre is a mean and needn't be a level. Weight in a distant band can pull a mark far out, and the centre too.", "Densities of states are of both spins, and are converged to about 5%, except beside narrow peaks and in dips. Those at the Fermi level are averaged over about 0.1 eV, so beside a steep edge they take in its tail.", "The rest of the states lies in shells that aren't named, such as most elements' outer s, or in no orbital, as between the atoms. Most metals' empty p shells aren't projected on, so their neighbours' counts and shares take in part of that weight."], "structure": {"cell": {"a": 7.607, "b": 4.486, "c": 8.358, "beta": 100.18}, "sites": [["Mg", "4i", 0.3685, 0, 0.225], ["Pd", "4i", 0.0494, 0, 0.3242], ["Pd", "4i", 0.3162, 0, 0.8985], ["Ga", "2a", 0, 0, 0], ["Ga", "4i", 0.2646, 0, 0.5914]], "relaxed_in": "r²SCAN", "starting_structure": "a calculated one from the Alexandria database"}, "values": {"filled_shells": {"Pd 4d": {"electrons_per_atom": 9.4, "centre_eV": -3.63, "lower_mark_eV": -5.1, "upper_mark_eV": -2.3}, "Ga 4s": {"electrons_per_atom": 1.2, "centre_eV": -7.1, "lower_mark_eV": -9.3, "upper_mark_eV": -1.8}, "Ga 4p": {"electrons_per_atom": 2.5, "centre_eV": -3.6, "lower_mark_eV": -6.9, "upper_mark_eV": -0.6}}, "states_at_the_fermi_level_per_eV_per_atom": 0.33, "mean_states_per_eV_per_atom_in_ranges_from_the_fermi_level": {"−1.5 to 0 eV": 0.31, "−0.3 to 0 eV": 0.3, "0 to 0.3 eV": 0.35, "0 to 1.5 eV": 0.3}, "shares_at_the_fermi_level_percent": {"Ga 4p": 45, "Pd 4d": 31, "Ga 4s": 8, "the rest": 17}, "states_at_the_fermi_level_per_eV_per_atom_of_its_element": {"Pd 4d": 0.23, "Ga 4s": 0.076, "Ga 4p": 0.44}}, "ground_state": {"method": "r²SCAN", "program": "our DFT code", "energy_above_hull_meV_per_atom": 13, "magnetic_order": "none"}, "notes_on_the_results": {"notes": ["Within 1.5 eV of the Fermi level the density of states, per eV and atom and averaged over about 0.1 eV, is highest (0.37) at −0.65 eV. Within 1.5 eV of the Fermi level it is lowest (0.25) at −1.05 eV."]}, "run_times": {"this_property": ["Our DFT code, r²SCAN single point with density of states (9 atoms, 405 k-points, 2,312-point k-mesh for the density of states): 34 s on 16 vCPUs (AMD EPYC)."]}}